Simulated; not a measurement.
{"formula": "Ba3CaPt2O9", "space_group": "P-3m1", "property": "magnetic ordering temperature, exchange couplings and magnons", "method": {"name": "r²SCAN linear response, with a classical Monte Carlo", "program": "The DFT code and UppASD 6.0.2"}, "notes": ["These values belong to the calculated collinear order, which may well not be the real one, and another order would have others.", "The spins are turned slightly, with all the electrons free to relax, and the energy is mapped on E = −Σ J e·e over pairs of unit vectors, so a positive J favours parallel spins.", "The Curie–Weiss temperature is much rougher than an ordering temperature, and can have the wrong sign where couplings compete.", "A coupling's neighbours are the number of such pairs that an atom of its first site has, on average.", "An element's sites are numbered as they come in the structure.", "The values leave out spin–orbit coupling.", "The remaining notes are on the crystal's structure and ground state.", "Without a U, r²SCAN can turn an insulating oxide or halide with moments into a metal.", "r²SCAN can give a metal moments that are too large, or that the real one lacks, and can choose the wrong order."], "caution": "Some of these results are doubtful; see the notes after them.", "structure": {"cell": {"a": 5.843, "c": 7.184}, "sites": [["Ba", "1a", 0, 0, 0], ["Ba", "2d", "1/3", "2/3", 0.3304], ["Ca", "1b", 0, 0, 0.5], ["Pt", "2d", "1/3", "2/3", 0.8392], ["O", "3e", 0.5, 0, 0], ["O", "6i", 0.1782, 0.8218, 0.6835]], "relaxed_in": "r²SCAN", "starting_structure": "a calculated one from the Alexandria database"}, "values": {"curie_temperature_K": 211, "mean_field_temperature_K": 329, "curie_weiss_temperature_K": 329, "model_keeps_the_order": true, "magnon_bandwidth_meV": 369, "spin_wave_stiffness_meV_Å2": 492, "exchange_stiffness_pJ_per_m": 1.9, "mean_spins_with_what_they_induce_μB": {"Pt": 1.0}, "chief_couplings": [{"pair": "Pt–Pt", "distance_Å": 4.09, "neighbours": 3, "J_meV": 23.6}, {"pair": "Pt–Pt", "distance_Å": 5.84, "neighbours": 6, "J_meV": -0.7}, {"pair": "Pt–Pt", "distance_Å": 5.93, "neighbours": 3, "J_meV": 4.4}, {"pair": "Pt–Pt", "distance_Å": 7.13, "neighbours": 3, "J_meV": 1.5}, {"pair": "Pt–Pt", "distance_Å": 9.22, "neighbours": 6, "J_meV": 0.7}]}, "ground_state": {"method": "r²SCAN", "program": "dft", "energy_above_hull_meV_per_atom": 31, "magnetic_order": "ferromagnetic"}, "notes_on_the_results": {"notes": ["An oxide or a halide without a gap is often a false metal, whose couplings can be far from the real crystal's.", "In this calculation it is a metal. The moment on O1 (0.17 μB) counts as induced, and not as a spin. Induced moments are by Hirshfeld's partitioning.", "All of one atom's couplings add up to: Pt +85.0 meV. The model fades them out between 12 and 24 Å, and each sum is of the faded ones, though the chief couplings are given whole.", "In the model this order is stable against every small turn, so no spiral, canting or other order lies lower.", "Moments this small change their size as they turn, which the model leaves out, so the temperatures may be wrong by a factor of two or more.", "The magnons are from linear spin-wave theory without anisotropy. The higher magnons would be broadened by the electrons' spin flips. The model holds these small moments at a fixed size, so its magnons may be far off.", "The response is on a k-mesh of 525 points, with a smearing of 0.1 eV.", "A metal's distant couplings converge slowly. In our test on 142 metals of up to 16 atoms, by the force theorem, a k-mesh 1.5 times as fine, with the couplings faded out by 36 Å, changed the mean-field temperature by a median 1%. It changed those stiffnesses and magnon speeds that we would give as values by a median 3%, and one in ten by over 14%, and it reversed the order's stability against small turns in 9 of the metals.", "The remaining notes are on the crystal's structure and ground state.", "Another structure of this formula, one built by analogy with a form of Ba₃CaIr₂O₉, in space group C2/c, lies 27 meV per atom below the crystal.", "The Pt ions lie on a symmetry axis and, by a rough count from the net moment, may have their d level partly filled. Uniform strains that split it led to no clearly lower state, but no run started from a Jahn–Teller distortion that alternates from ion to ion. So r²SCAN could have missed a gap that needs such a distortion, or an order of the orbitals or charges.", "The ground state's Fermi level lies about 0.3 eV below a gap of about 1.2 eV, with 2 holes between them for every 15 atoms.", "The moments vanish in a run with spin–orbit coupling, so the magnetic order that is given may exist only without it."]}, "run_times": {"this_property": ["r²SCAN single point with exchange couplings (15 atoms, 525 k-points, spin-polarised): 8.4 min on 8 vCPUs (Intel Xeon).", "UppASD, classical Heisenberg Monte Carlo temperature scan with the model's ground state and spin waves (2 spins and 534 couplings per cell, supercells of some thousands of spins): 4.4 min on 2 vCPUs (AMD EPYC).", "Together these used 76 vCPU-minutes."]}}